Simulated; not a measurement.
{"formula": "SrLaRhO4", "space_group": "I4mm", "property": "lattice thermal conductivity", "of": {"temperature_K": 300}, "method": {"name": "harmonic phonons by finite displacements in r²SCAN", "program": "Our DFT code for the forces and phonopy 4.13 for the interpolation, with our own scripts for the force constants and sums", "known_error": "In our tests of r²SCAN, 11 of 136 crystals with a measured structure had an imaginary mode, and in 7 crystals whose lowest mode was at 20i to 73i cm⁻¹, VASP's lay within 9 cm⁻¹ of it."}, "notes": ["The electrons are smeared by 0.15 eV, which weakens any anomaly that comes from the Fermi surface.", "In a metal an imaginary mode can depend on the functional: in our test on a compound without moments, one of about 70i cm⁻¹ in r²SCAN was a real 75 in PBEsol.", "The k-points can move a metal's low modes far: in our tests a denser mesh raised one by half in one metal, and made a large imaginary one real in another.", "Wavevectors q are in the reciprocal axes of the conventional cell."], "caution": "Some of these results are doubtful; see the notes after them.", "values": {"conductivity_W_per_m_K": null}, "structure": {"cell": {"a": 3.961, "c": 12.389}, "sites": [["Sr", "2a", 0, 0, 0], ["La", "2a", 0, 0, 0.2807], ["Rh", "2a", 0, 0, 0.6345], ["O", "2a", 0, 0, 0.4679], ["O", "2a", 0, 0, 0.8048], ["O", "4b", 0, 0.5, 0.152]], "relaxed_in": "r²SCAN", "starting_structure": "a calculated one from the Alexandria database"}, "ground_state": {"method": "r²SCAN", "program": "our DFT code", "energy_above_hull_meV_per_atom": 30, "magnetic_order": "none"}, "notes_on_the_results": {"notes": ["No conductivity was calculated, since the Boltzmann equation needs every phonon to be real.", "The imaginary modes weren't calculated again with more k-points, although too few can make one where the bands are steep.", "There are imaginary modes at 1 of the 4 wavevectors that were calculated. The lowest calculated mode is 162i cm⁻¹ at q = (1/2, 1/2, 0). It has 100% of its kinetic energy on O, and moves the atoms mostly perpendicular to c. O moves furthest. So the crystal, as calculated, would distort at 0 K, unless zero-point motion prevents it. Heat can make such a structure stable, which harmonic phonons can't show.", "The remaining notes are on the crystal's structure and ground state.", "The ground state's bands, in r²SCAN, touch or overlap only slightly, and that functional can close a real gap."]}, "run_times": {"this_property": ["Our DFT code, r²SCAN single point (7 atoms, 1,024 k-points): 23 s on 4 vCPUs (AMD EPYC).", "Our DFT code, r²SCAN single point, 39 runs: from 16 s (7 atoms, 1,024 k-points) to 64 s (14 atoms, 512 k-points) on 16 vCPUs (AMD EPYC), summing to 27 min.", "phonopy, phonon spectrum and thermal properties from given force constants (7 atoms): 2 s on 4 vCPUs (AMD EPYC).", "phonopy, phonon density of states from given force constants (7 atoms): 2 s on 4 vCPUs (AMD EPYC).", "Together these used 7.1 vCPU-hours."]}}